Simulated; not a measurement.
{"formula": "La2Hf2O7", "space_group": "Fd-3m", "property": "the optical frequencies, with the atoms that move in each", "method": {"name": "lattice dynamics at Γ, starting from the crystal as relaxed in revTPSS", "program": "VASP 6.6.1", "run_in": "revTPSS", "as_run": ["VASP calculated the vibrations at Γ from displacements in revTPSS, for the relaxed crystal."], "in_general": "The harmonic frequencies at the zone centre of the primitive cell are calculated in the ground state's own method and magnetic order, for a metal or an insulator. They leave out the longitudinal shift, anharmonicity and the rest of the zone, so they can't show that a crystal is stable. Against 15 or more crystals' measurements, r²SCAN's and HSE06's highest frequency was typically 2 or 3% off, more if soft. Our DFT code gives the force constants, or VASP the forces on displaced atoms, from which our own scripts take them. The scripts impose the crystal's symmetry and the acoustic sum rule, and find the modes."}, "notes": ["VASP calculated the vibrations at Γ from displacements in revTPSS, for the relaxed crystal."], "values": {"lowest_optical_vibration_at_Γ_in_cm⁻¹": 54, "highest_vibration_at_Γ_without_the_longitudinal_shift_in_cm⁻¹": 750}, "structure": {"origin_choice": 2, "cell": {"a": 10.774}, "sites": [["La", "16c", 0, 0, 0], ["Hf", "16d", 0.5, 0.5, 0.5], ["O", "8a", 0.125, 0.125, 0.125], ["O", "48f", 0.4191, 0.125, 0.125]], "relaxed_in": "revTPSS", "starting_structure": "a calculated one from the Materials Project"}, "notes_on_the_results": {"notes": ["Optical vibrations at Γ in cm⁻¹, each with the element that has the largest share of its kinetic energy: 54 (×3, 97% La), 84 (×3, 50% Hf), 87 (×2, 56% La), 103 (×3, 95% Hf), 129 (×2, 43% O), 133 (×3, 85% La), 163 (×3, 59% Hf), 202 (96% Hf), 230 (×3, 98% O), 243 (×3, 100% O), 259 (85% La), 274 (×3, 98% O), 290 (×3, 56% O), 299 (×3, 100% O), 313 (×2, 100% O), 318 (×2, 50% O), 351 (87% O), 354 (×3, 92% O), 384 (×3, 100% O), 481 (100% O), 496 (×3, 96% O), 503 (×3, 100% O), 564 (×3, 99% O), 578 (×3, 100% O), 750 (×3, 100% O). In a polar crystal these are the transverse frequencies.", "Each element's frequency in cm⁻¹, if one of its atoms moved in every primitive cell, all in step, with the other atoms held, as a root mean square over sites and directions: La 144, Hf 172 and O 424. The root mean square of all the frequencies at Γ, with the three acoustic ones as zero, is 351 cm⁻¹."]}, "run_times": {"this_calculation": ["VASP, revTPSS forces in one displaced cell for Γ phonons, 6 runs (22 atoms, 3×3×3 k-mesh): 6.6 to 16 min each on 16 vCPUs (AMD EPYC), summing to 54 min."]}}